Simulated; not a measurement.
{"material": "Si₀.₉₀₆₂₅Sn₀.₀₉₃₇₅/Si₀.₅Ge₀.₅ on Si(001)", "family": "junctions of silicon, germanium and tin", "design": {"substrate": "Si", "face": "001", "first": "Si0.90625Sn0.09375", "second": "Si0.5Ge0.5"}, "junction": "Si₀.₉₀₆₂₅Sn₀.₀₉₃₇₅/Si₀.₅Ge₀.₅ on Si(001)", "substrate": "Si", "face": "001", "method": "VASP 6.6.1, with our DFT code for larger cells. Each layer is strained to the substrate's lattice and relaxed in r²SCAN+rVV10. Its band edges are HSE06's, plus the shift that spin–orbit coupling gives the valence edge in r²SCAN. A superlattice of the two, relaxed in r²SCAN, lines them up. An alloy's conduction edge is the centre of its lowest unfolded valley. An alloy's valence edge comes from the centre of its cell's three top levels, split again by the standard three-band formula, with its parents' calculated splitting under this strain and the cell's own strength of spin–orbit coupling. For both layers, our DFT code then relaxed the small cell and several random ones of 256 atoms in r²SCAN+rVV10, under the same strain, and calculated their levels in HSE06. The random cells' mean edges take the place of the small cell's. They are lined up with that cell by the mean potential at their atoms. The two programs' energies are matched at the small cell's highest filled and lowest empty levels, and our DFT code's unfolded weights are scaled to match VASP's in the small cell. The superlattice, the spin–orbit shift and the structures that are shown are the small cell's. In each random cell, the top levels that the strain leaves within 0.1 eV of the highest are averaged and split again, and a valley's centre leaves out levels over 1 eV above its median.", "check_against_measurements": {"summary": "Against 19 measured junctions on (001), the barrier for holes missed by 0.10 eV on average, which passed narrowly. Most were measured by only one laboratory each, 17 have pure silicon as one side, and only three differ in tin, by up to 10%. The four barriers for electrons all join silicon to alloys with at most 35% germanium, so those in germanium-rich or tin alloys are unchecked, as are junctions of germanium with its tin alloys, the (110) face and the gaps.", "properties": {"barrier for holes": {"bar": "met", "least_change_taken_as_resolved": "0.2 eV"}, "barrier for electrons": {"bar": "missed, with only four measured junctions against the six needed, though those were 0.05 eV off on average", "least_change_taken_as_resolved": "0.2 eV"}}}, "limits": "The atoms are at rest and the interfaces abrupt. Each layer is taken as coherent and uniform, whether or not it could be grown so. This method's gaps are mostly too small, by up to about 0.3 eV in cubic III–V compounds, 0.5 in cubic II–VI ones and 0.9 in ZnO, so it can close a narrow gap that is really open. The random cells' standard errors are only from the scatter between them, and their edges aren't known to have converged with their size. A widely spread valley's centre is only a rough stand-in for a band edge, since real states lie below it. It depends a little on how the two programs' energies are matched, and on how far up its levels are counted. Alloys of very unlike anions can have partly localised states above their valence edge. The check against measurements was made without the larger cells, so it doesn't test that step.", "definition": "A barrier is the step in energy that a carrier meets in passing from the first layer into the second, as the mean of the superlattice's two interfaces. For electrons it is the second layer's conduction edge less the first's, and for holes the first layer's valence edge less the second's.", "barriers_eV": {"HSE06": {"electrons": 0.212, "holes": -0.189}, "HSE06 with spin–orbit coupling": {"electrons": 0.212, "holes": -0.188}}, "alignment_as_calculated": "of type II, with electrons in the first layer and holes in the second, whose edges lie 0.56 eV apart, though its smaller barrier is near enough to zero for the method's error to change the type", "first_layer": {"material": "Si0.90625Sn0.09375", "cell": "one special quasirandom structure of 32 atoms, and 4 random cells of 256 for its edges", "unstrained_a_by_Vegards_law_A": 5.535, "mean_strain_in_plane_percent": -1.86, "strain_along_growth_axis_percent": 1.33, "mean_tensile_stress_in_plane_GPa": -3.2, "mean_bond_lengths_A": {"Si–Si": 2.35, "Si–Sn": 2.509, "Sn–Sn": 2.676}, "band_gap_eV": {"HSE06": 0.809, "HSE06 with spin–orbit coupling": 0.749}, "standard_errors_of_the_random_cells_mean_eV": {"valence_edge": 0.012, "conduction_edge": 0.001, "gap": 0.012}, "HSE06_valleys_above_conduction_edge_eV": {"Δ": [0.0, 0.0, 0.29], "X": [0.13, 0.13, 0.4], "L": [1.02, 1.02, 1.02, 1.02], "Γ": [2.01]}, "splitting_of_top_two_valence_bands_from_its_parents_under_this_strain_eV": 0.089, "small_cells_own_highest_level_above_the_valence_edge_eV": 0.15, "structure_before_relaxing": {"cell_A": [[7.682, 0.0, 0.0], [0.0, 7.682, 0.0], [0.0, 0.0, 11.267]], "symbols": ["Si", "Si", "Si", "Si", "Si", "Si", "Si", "Si", "Si", "Si", "Si", "Si", "Si", "Si", "Si", "Si", "Si", "Si", "Si", "Si", "Si", "Si", "Sn", "Si", "Si", "Si", "Si", "Si", "Si", "Sn", "Si", "Sn"], "positions_A": [[0.0, 0.0, 0.704], [1.92, 0.0, 2.113], [1.92, 1.92, 3.521], [0.0, 1.92, 4.929], [0.0, 0.0, 6.338], [1.92, 0.0, 7.746], [1.92, 1.92, 9.155], [0.0, 1.92, 10.563], [0.0, 3.841, 0.704], [1.92, 3.841, 2.113], [1.92, 5.762, 3.521], [0.0, 5.762, 4.929], [0.0, 3.841, 6.338], [1.92, 3.841, 7.746], [1.92, 5.762, 9.155], [0.0, 5.762, 10.563], [3.841, 0.0, 0.704], [5.762, 0.0, 2.113], [5.762, 1.92, 3.521], [3.841, 1.92, 4.929], [3.841, 0.0, 6.338], [5.762, 0.0, 7.746], [5.762, 1.92, 9.155], [3.841, 1.92, 10.563], [3.841, 3.841, 0.704], [5.762, 3.841, 2.113], [5.762, 5.762, 3.521], [3.841, 5.762, 4.929], [3.841, 3.841, 6.338], [5.762, 3.841, 7.746], [5.762, 5.762, 9.155], [3.841, 5.762, 10.563]]}, "structure_after_relaxing": {"cell_A": [[7.682, 0.0, 0.0], [0.0, 7.682, 0.0], [0.0, 0.0, 11.217]], "symbols": ["Si", "Si", "Si", "Si", "Si", "Si", "Si", "Si", "Si", "Si", "Si", "Si", "Si", "Si", "Si", "Si", "Si", "Si", "Si", "Si", "Si", "Si", "Sn", "Si", "Si", "Si", "Si", "Si", "Si", "Sn", "Si", "Sn"], "positions_A": [[0.041, -0.013, 0.749], [1.9, -0.006, 2.157], [1.902, 1.899, 3.499], [0.021, 1.895, 4.871], [0.025, 0.003, 6.257], [1.903, 0.017, 7.688], [1.913, 1.918, 9.124], [0.132, 1.914, 10.645], [0.021, 3.867, 0.728], [1.899, 3.847, 2.162], [1.917, 5.78, 3.488], [0.034, 5.777, 4.86], [0.136, 3.828, 6.154], [1.898, 3.816, 7.678], [1.813, 5.757, 9.001], [0.036, 5.786, 10.529], [3.807, 0.085, 0.857], [5.784, 0.016, 2.134], [5.78, 1.919, 3.529], [3.82, 1.895, 4.874], [3.82, -0.02, 6.283], [5.783, -0.07, 7.583], [5.747, 1.817, 9.237], [3.691, 1.91, 10.662], [3.82, 3.76, 0.836], [5.782, 3.823, 2.133], [5.762, 5.76, 3.507], [3.803, 5.776, 4.858], [3.7, 3.847, 6.181], [5.775, 3.918, 7.581], [5.892, 5.884, 9.099], [3.829, 5.778, 10.526]]}}, "second_layer": {"material": "Si0.5Ge0.5", "cell": "one special quasirandom structure of 32 atoms, and 4 random cells of 256 for its edges", "unstrained_a_by_Vegards_law_A": 5.541, "mean_strain_in_plane_percent": -1.97, "strain_along_growth_axis_percent": 1.21, "mean_tensile_stress_in_plane_GPa": -3.2, "mean_bond_lengths_A": {"Ge–Ge": 2.419, "Si–Ge": 2.377, "Si–Si": 2.34}, "band_gap_eV": {"HSE06": 0.832, "HSE06 with spin–orbit coupling": 0.773}, "standard_errors_of_the_random_cells_mean_eV": {"valence_edge": 0.002, "conduction_edge": 0.001, "gap": 0.002}, "HSE06_valleys_above_conduction_edge_eV": {"Δ": [0.0, 0.0, 0.31], "X": [0.16, 0.16, 0.42], "L": [0.62, 0.62, 0.62, 0.62], "Γ": [1.83]}, "splitting_of_top_two_valence_bands_from_its_parents_under_this_strain_eV": 0.091, "small_cells_own_highest_level_above_the_valence_edge_eV": 0.01, "structure_before_relaxing": {"cell_A": [[7.682, 0.0, 0.0], [0.0, 7.682, 0.0], [0.0, 0.0, 11.291]], "symbols": ["Ge", "Si", "Ge", "Ge", "Ge", "Ge", "Si", "Ge", "Si", "Si", "Si", "Ge", "Si", "Ge", "Ge", "Ge", "Ge", "Si", "Si", "Si", "Ge", "Ge", "Ge", "Si", "Si", "Si", "Ge", "Si", "Si", "Ge", "Si", "Si"], "positions_A": [[0.0, 0.0, 0.706], [1.92, 0.0, 2.117], [1.92, 1.92, 3.528], [0.0, 1.92, 4.94], [0.0, 0.0, 6.351], [1.92, 0.0, 7.762], [1.92, 1.92, 9.174], [0.0, 1.92, 10.585], [0.0, 3.841, 0.706], [1.92, 3.841, 2.117], [1.92, 5.762, 3.528], [0.0, 5.762, 4.94], [0.0, 3.841, 6.351], [1.92, 3.841, 7.762], [1.92, 5.762, 9.174], [0.0, 5.762, 10.585], [3.841, 0.0, 0.706], [5.762, 0.0, 2.117], [5.762, 1.92, 3.528], [3.841, 1.92, 4.94], [3.841, 0.0, 6.351], [5.762, 0.0, 7.762], [5.762, 1.92, 9.174], [3.841, 1.92, 10.585], [3.841, 3.841, 0.706], [5.762, 3.841, 2.117], [5.762, 5.762, 3.528], [3.841, 5.762, 4.94], [3.841, 3.841, 6.351], [5.762, 3.841, 7.762], [5.762, 5.762, 9.174], [3.841, 5.762, 10.585]]}, "structure_after_relaxing": {"cell_A": [[7.682, 0.0, 0.0], [0.0, 7.682, 0.0], [0.0, 0.0, 11.216]], "symbols": ["Ge", "Si", "Ge", "Ge", "Ge", "Ge", "Si", "Ge", "Si", "Si", "Si", "Ge", "Si", "Ge", "Ge", "Ge", "Ge", "Si", "Si", "Si", "Ge", "Ge", "Ge", "Si", "Si", "Si", "Ge", "Si", "Si", "Ge", "Si", "Si"], "positions_A": [[0.0, 0.0, 0.758], [1.938, -0.028, 2.129], [1.951, 1.935, 3.479], [-0.03, 1.951, 4.885], [-0.0, -0.0, 6.312], [1.938, 0.031, 7.741], [1.95, 1.939, 9.139], [0.031, 1.951, 10.538], [0.0, 3.841, 0.753], [1.935, 3.868, 2.077], [1.951, 5.746, 3.479], [0.03, 5.731, 4.885], [-0.0, 3.841, 6.31], [1.935, 3.811, 7.681], [1.95, 5.745, 9.139], [-0.031, 5.731, 10.538], [3.841, -0.0, 0.699], [5.744, 0.028, 2.129], [5.731, 1.936, 3.479], [3.868, 1.95, 4.885], [3.841, -0.0, 6.253], [5.744, -0.031, 7.741], [5.732, 1.937, 9.139], [3.813, 1.95, 10.536], [3.841, 3.841, 0.7], [5.747, 3.814, 2.077], [5.731, 5.747, 3.479], [3.814, 5.732, 4.885], [3.841, 3.841, 6.257], [5.747, 3.871, 7.681], [5.732, 5.743, 9.139], [3.869, 5.732, 10.536]]}}, "superlattice_before_relaxing": {"cell_A": [[7.682, 0.0, 0.0], [0.0, 7.682, 0.0], [0.0, 0.0, 33.65]], "symbols": ["Si", "Si", "Si", "Si", "Si", "Si", "Si", "Si", "Si", "Si", "Si", "Si", "Si", "Si", "Si", "Si", "Si", "Si", "Si", "Si", "Si", "Si", "Sn", "Si", "Si", "Si", "Si", "Si", "Si", "Sn", "Si", "Sn", "Si", "Si", "Si", "Si", "Si", "Si", "Si", "Si", "Si", "Si", "Si", "Si", "Si", "Si", "Si", "Si", "Ge", "Si", "Ge", "Ge", "Ge", "Ge", "Si", "Ge", "Si", "Si", "Si", "Ge", "Si", "Ge", "Ge", "Ge", "Ge", "Si", "Si", "Si", "Ge", "Ge", "Ge", "Si", "Si", "Si", "Ge", "Si", "Si", "Ge", "Si", "Si", "Ge", "Si", "Ge", "Ge", "Si", "Si", "Si", "Ge", "Ge", "Si", "Si", "Si", "Si", "Si", "Ge", "Si"], "positions_A": [[0.041, 7.669, 0.749], [1.9, 7.676, 2.157], [1.902, 1.899, 3.499], [0.021, 1.895, 4.871], [0.025, 0.003, 6.257], [1.903, 0.017, 7.688], [1.913, 1.918, 9.124], [0.132, 1.914, 10.645], [0.021, 3.867, 0.728], [1.899, 3.847, 2.162], [1.917, 5.78, 3.488], [0.034, 5.777, 4.86], [0.136, 3.828, 6.154], [1.898, 3.816, 7.678], [1.813, 5.757, 9.001], [0.036, 5.786, 10.529], [3.807, 0.085, 0.857], [5.784, 0.016, 2.134], [5.78, 1.919, 3.529], [3.82, 1.895, 4.874], [3.82, 7.662, 6.283], [5.783, 7.612, 7.583], [5.747, 1.817, 9.237], [3.691, 1.91, 10.662], [3.82, 3.76, 0.836], [5.782, 3.823, 2.133], [5.762, 5.76, 3.507], [3.803, 5.776, 4.858], [3.7, 3.847, 6.181], [5.775, 3.918, 7.581], [5.892, 5.884, 9.099], [3.829, 5.778, 10.526], [0.041, 7.669, 11.966], [1.9, 7.676, 13.374], [1.902, 1.899, 14.716], [0.021, 1.895, 16.088], [0.021, 3.867, 11.946], [1.899, 3.847, 13.379], [1.917, 5.78, 14.705], [0.034, 5.777, 16.077], [3.807, 0.085, 12.074], [5.784, 0.016, 13.351], [5.78, 1.919, 14.746], [3.82, 1.895, 16.091], [3.82, 3.76, 12.054], [5.782, 3.823, 13.351], [5.762, 5.76, 14.724], [3.803, 5.776, 16.075], [0.0, 0.0, 17.583], [1.938, 7.654, 18.955], [1.951, 1.935, 20.304], [7.652, 1.951, 21.711], [7.682, 7.682, 23.138], [1.938, 0.031, 24.566], [1.95, 1.939, 25.964], [0.031, 1.951, 27.363], [0.0, 3.841, 17.579], [1.935, 3.868, 18.903], [1.951, 5.746, 20.305], [0.03, 5.731, 21.711], [7.682, 3.841, 23.135], [1.935, 3.811, 24.507], [1.95, 5.745, 25.965], [7.651, 5.731, 27.363], [3.841, 7.682, 17.524], [5.744, 0.028, 18.955], [5.731, 1.936, 20.305], [3.868, 1.95, 21.711], [3.841, 7.682, 23.079], [5.744, 7.651, 24.566], [5.732, 1.937, 25.965], [3.813, 1.95, 27.362], [3.841, 3.841, 17.526], [5.747, 3.814, 18.903], [5.731, 5.747, 20.304], [3.814, 5.732, 21.711], [3.841, 3.841, 23.083], [5.747, 3.871, 24.507], [5.732, 5.743, 25.964], [3.869, 5.732, 27.362], [0.0, 0.0, 28.8], [1.938, 7.654, 30.171], [1.951, 1.935, 31.521], [7.652, 1.951, 32.927], [0.0, 3.841, 28.795], [1.935, 3.868, 30.119], [1.951, 5.746, 31.521], [0.03, 5.731, 32.927], [3.841, 7.682, 28.741], [5.744, 0.028, 30.171], [5.731, 1.936, 31.521], [3.868, 1.95, 32.927], [3.841, 3.841, 28.742], [5.747, 3.814, 30.119], [5.731, 5.747, 31.521], [3.814, 5.732, 32.927]]}, "superlattice_after_relaxing": {"cell_A": [[7.682, 0.0, 0.0], [0.0, 7.682, 0.0], [0.0, 0.0, 33.65]], "symbols": ["Si", "Si", "Si", "Si", "Si", "Si", "Si", "Si", "Si", "Si", "Si", "Si", "Si", "Si", "Si", "Si", "Si", "Si", "Si", "Si", "Si", "Si", "Sn", "Si", "Si", "Si", "Si", "Si", "Si", "Sn", "Si", "Sn", "Si", "Si", "Si", "Si", "Si", "Si", "Si", "Si", "Si", "Si", "Si", "Si", "Si", "Si", "Si", "Si", "Ge", "Si", "Ge", "Ge", "Ge", "Ge", "Si", "Ge", "Si", "Si", "Si", "Ge", "Si", "Ge", "Ge", "Ge", "Ge", "Si", "Si", "Si", "Ge", "Ge", "Ge", "Si", "Si", "Si", "Ge", "Si", "Si", "Ge", "Si", "Si", "Ge", "Si", "Ge", "Ge", "Si", "Si", "Si", "Ge", "Ge", "Si", "Si", "Si", "Si", "Si", "Ge", "Si"], "positions_A": [[-0.018, 7.682, 0.745], [1.935, 7.689, 2.038], [1.942, 1.882, 3.444], [0.028, 1.888, 4.8], [0.033, 0.009, 6.222], [1.899, 0.021, 7.675], [1.912, 1.916, 9.118], [0.141, 1.909, 10.65], [-0.006, 3.834, 0.775], [1.935, 3.826, 2.104], [1.927, 5.791, 3.408], [0.056, 5.78, 4.823], [0.145, 3.818, 6.111], [1.892, 3.811, 7.664], [1.81, 5.759, 8.988], [0.041, 5.795, 10.527], [3.862, -0.004, 0.696], [5.749, -0.014, 2.123], [5.745, 1.913, 3.493], [3.817, 1.889, 4.871], [3.816, 7.657, 6.276], [5.791, 7.613, 7.565], [5.746, 1.812, 9.238], [3.681, 1.902, 10.67], [3.85, 3.838, 0.729], [5.75, 3.846, 2.134], [5.755, 5.759, 3.521], [3.785, 5.779, 4.839], [3.694, 3.849, 6.168], [5.785, 3.916, 7.563], [5.896, 5.888, 9.091], [3.825, 5.788, 10.526], [0.058, 7.668, 11.988], [1.891, 7.672, 13.458], [1.886, 1.944, 14.765], [-0.003, 1.951, 16.151], [0.027, 3.872, 11.935], [1.892, 3.861, 13.387], [1.912, 5.746, 14.791], [-0.027, 5.737, 16.118], [3.785, 0.085, 12.107], [5.788, 0.026, 13.35], [5.796, 1.932, 14.744], [3.843, 1.952, 16.08], [3.813, 3.762, 12.052], [5.788, 3.822, 13.331], [5.766, 5.757, 14.696], [3.864, 5.737, 16.097], [-0.009, -0.005, 17.526], [1.933, 7.658, 18.911], [1.945, 1.938, 20.273], [7.65, 1.952, 21.696], [7.683, 7.682, 23.134], [1.938, 0.032, 24.575], [1.951, 1.94, 25.983], [0.033, 1.952, 27.394], [-0.013, 3.851, 17.521], [1.932, 3.869, 18.854], [1.951, 5.747, 20.268], [0.035, 5.732, 21.694], [7.683, 3.842, 23.129], [1.935, 3.81, 24.512], [1.95, 5.744, 25.982], [7.652, 5.728, 27.393], [3.847, 7.689, 17.485], [5.747, 0.025, 18.925], [5.733, 1.937, 20.278], [3.866, 1.951, 21.689], [3.839, 7.684, 23.074], [5.743, 7.65, 24.574], [5.732, 1.938, 25.984], [3.812, 1.952, 27.392], [3.852, 3.84, 17.481], [5.748, 3.821, 18.876], [5.73, 5.75, 20.288], [3.809, 5.733, 21.694], [3.839, 3.841, 23.074], [5.746, 3.871, 24.511], [5.73, 5.741, 25.984], [3.867, 5.728, 27.391], [0.002, -0.001, 28.837], [1.939, 7.649, 30.22], [1.952, 1.926, 31.584], [7.646, 1.927, 32.995], [0.003, 3.84, 28.839], [1.936, 3.868, 30.182], [1.95, 5.75, 31.594], [0.016, 5.749, 33.001], [3.839, 7.68, 28.776], [5.744, 0.028, 30.212], [5.73, 1.932, 31.574], [3.875, 1.928, 33.0], [3.838, 3.84, 28.785], [5.747, 3.81, 30.166], [5.731, 5.747, 31.567], [3.828, 5.747, 32.999]]}, "run_times": ["r²SCAN+rVV10 relaxation of the 32-atom cell in our DFT code, 2 runs (32 atoms): 9 to 42 s each on 16 vCPUs (AMD EPYC, Intel Xeon).", "HSE06 levels of the 32-atom cell in our DFT code, 2 runs (32 atoms): 17 to 30 s each on 16 vCPUs (AMD EPYC, Intel Xeon).", "r²SCAN+rVV10 relaxation of a random cell of 256 atoms in our DFT code, 8 runs (256 atoms): 83 to 265 s each on 32 vCPUs (AMD EPYC, Intel Xeon).", "HSE06 levels of a random cell of 256 atoms in our DFT code, 4 runs (256 atoms): 17 to 18 s each on one H200.", "HSE06 levels of a random cell of 256 atoms in our DFT code, 4 runs (256 atoms): 18 to 19 s each on one H100."]}